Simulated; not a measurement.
{"formula": "MgAl2S4", "space_group": "Pnma", "property": "point defect", "of": {"defect": "interstitial H"}, "method": {"name": "DD-RSH-CAM supercell at one k-point, with the atoms held where r²SCAN left them after a search in PBEsol, and corrected for its size", "program": "VASP 6.6.1, with our DFT code for the band gap and the permittivities, and pydefect 0.10.1 for the correction", "known_error": "Hydrogen's levels were 0.13 eV from measured ones on average in eight semiconductors, though in wide gaps it came out deep where a shallow state is also seen."}, "notes": ["Charges from +1 to −1 were calculated, in a supercell of 112 atoms whose images lie 13.9 Å apart. There, at one mean-value k-point, away from Γ, VASP relaxed eleven defect structures with PBEsol, and then, with r²SCAN, the best at each charge that the defect held. A relaxation stops, often at its first step in the second functional, once it is predicted to gain under 4 meV more in the first or 8 meV in the second, and that gain is counted. One that runs out of steps may have up to 50 meV left. The size correction (after Kumagai and Oba) uses a static permittivity of 9.3 to 10.1 by axis.", "Only its likeliest places were calculated, so a lower one may have been missed. Only the nearest neighbours are listed, so longer bonds may be left out.", "The remaining notes are on the crystal's structure and ground state.", "The gap in r²SCAN is typically 20 to 30% too narrow, by our tests."], "caution": "The crystal's structure or ground state is in some doubt; see the notes after the results.", "values": {"host_band_gap_eV": 4.73, "stable_charges": [1, -1], "transition_levels": [{"charges": "+1/-1", "above_valence_band_eV": 2.79, "below_conduction_band_eV": 1.94}]}, "structure": {"cell": {"a": 12.549, "b": 7.234, "c": 5.925}, "sites": [["Mg", "4c", 0.2347, 0.25, 0.4979], ["Al", "4a", 0, 0, 0], ["Al", "4c", 0.4149, 0.25, 0.91], ["S", "4c", 0.0739, 0.25, 0.7711], ["S", "4c", 0.4158, 0.25, 0.2868], ["S", "8d", 0.158, 0.5048, 0.2396]], "relaxed_in": "r²SCAN", "starting_structure": "a measured one from the Crystallography Open Database"}, "ground_state": {"method": "r²SCAN", "program": "our DFT code", "energy_above_hull_meV_per_atom": 0, "magnetic_order": "none"}, "notes_on_the_results": {"notes": ["VASP then ran DD-RSH-CAM on three of the defect's structures and on the perfect cell, with the atoms held. Those are the states that were stable in r²SCAN or might become so, and the hybrid hasn't tested any other charge. The valence-band top is the perfect cell's highest level, moved by r²SCAN's step from its k-point to the true top, and the gap of 4.7 eV is DD-RSH-CAM's by our DFT code. DD-RSH-CAM's share of exact exchange falls from 100% at short range to 20% at long range, which is the inverse of the crystal's electronic permittivity, and is half way between at 0.4 Å.", "As the Fermi level rises through the gap, the defect's charge goes from +1 to −1. (+1/−1) lies 2.79 eV above the valence-band top and 1.94 eV below the conduction-band bottom. It takes more than one electron at once (negative U), and there the charge 0 lies 1.02 eV higher.", "Counting from the valence-band top, the study from r²SCAN's energies, in HSE06's gap of 4.1 eV, has (+1/−1) at 2.34 eV. That puts (+1/−1) 1.72 eV below HSE06's conduction-band bottom.", "At a charge of +1, it has 1 S at 1.36 Å. At a charge of −1, it has 2 Al at 1.74 Å.", "The remaining notes are on the crystal's structure and ground state.", "Only estimates put some other structures of this formula higher, so one may still be lower. They rest on stored DFT results in ABINIT's r²SCAN, shifted by a fit to the scale of our DFT code's r²SCAN. Only the shift depends on structures that a learned potential relaxed."]}, "run_times": {"this_property": ["Our DFT code, r²SCAN DFPT permittivity and Born charges with their ground state (28 atoms, 16 k-points, further k-points of its own for the field's response): 2.2 min on 4 vCPUs (Intel Xeon Platinum 8488C).", "Our DFT code, RPA@r²SCAN dielectric matrix at one q-point with its ground state (28 atoms, 2 k-points, 2,244 empty bands, 100 eV screening cutoff): 2.1 min on 16 vCPUs (AMD EPYC).", "Our DFT code, DD-RSH-CAM single point (28 atoms, 18 k-points): 1.8 min on 16 vCPUs (AMD EPYC).", "Our DFT code, DD-RSH-CAM's screened stand-in single point with band energies (28 atoms, 18 k-points, bands at 4 k-points): 3.3 min on 16 vCPUs (AMD EPYC).", "Our DFT code, r²SCAN single point (28 atoms, 16 k-points): 13 s on 4 vCPUs (AMD EPYC).", "Our DFT code, HSE06 single point with band energies (28 atoms, 18 k-points, bands at 4 k-points): 3.2 min on 16 vCPUs (AMD EPYC).", "Our DFT code, r²SCAN single point with band energies (28 atoms, 40 k-points, bands at 4 k-points): 18 s on 4 vCPUs (AMD EPYC).", "Our DFT code, r²SCAN DFPT Γ-point phonons, permittivity and Born charges with their ground state (28 atoms, 16 k-points, further k-points of its own for the field's response): 67 s on 16 vCPUs (AMD EPYC).", "pydefect, finite-size charge corrections, 13 runs: 2 to 4 s each on 4 vCPUs, summing to 45 s.", "Its runs, timed or not, include those on the perfect crystal, and the semilocal search for the defect's structures."]}}